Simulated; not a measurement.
{"formula": "V3Si2", "space_group": "P4/mbm", "property": "plasma frequency and Fermi velocity", "method": {"name": "r²SCAN", "program": "The DFT code and BoltzTraP2 26.3.1", "known_error": "In our tests on 28 metals, its plasma frequencies missed the measured ones by 13% in the median and were mostly too high, most of all in the magnets Fe and FeSn, at 1.7 and 2.6 times the measured."}, "notes": ["BoltzTraP2 interpolated the bands from 165 irreducible k-points. The sums over the Fermi surface are at 300 K, without spin–orbit coupling. The plasma frequency is Drude's, unscreened. All electrons are taken to have one mean free path λ, which isn't calculated. Correlations that make electrons heavier are left out.", "These are the figures of the magnetic order that is given, and can change much with that order.", "The remaining notes are on the crystal's structure and ground state.", "r²SCAN can give a metal moments that are too large, or that the real one lacks, and can choose the wrong order."], "structure": {"cell": {"a": 6.346, "c": 3.239}, "sites": [["V", "2a", 0, 0, 0], ["V", "4h", 0.17, 0.67, 0.5], ["Si", "4g", 0.3695, 0.8695, 0]], "relaxed_in": "r²SCAN", "starting_structure": "a calculated one from the Open Quantum Materials Database"}, "values": {"plasma_frequency_eV": 2.55, "rms_fermi_velocity_1e5_m_per_s": 2.37, "resistivity_times_mean_free_path_1e-16_ohm_m2": 19.6, "spin_polarisation_of_current_percent": 34}, "ground_state": {"method": "r²SCAN", "program": "dft", "energy_above_hull_meV_per_atom": 66, "magnetic_order": "ferromagnetic"}, "notes_on_the_results": {"notes": ["The resistivity times λ is 19.6 × 10⁻¹⁶ Ω m² in the ab plane and 19.7 along c, with a harmonic mean of 19.6.", "The mean plasma frequency is 2.08 eV for the majority spin and 1.47 eV for the minority spin, which add in squares. In these sums the two spins have 0.41 and 0.17 states per eV and atom, with root-mean-square velocities of 2.31 and 2.52 × 10⁵ m/s. With one relaxation time, the current's spin polarisation is 34%, in favour of the majority spin."]}, "run_times": {"this_property": ["r²SCAN single point with band energies, 3 runs (10 atoms, 640 k-points, spin-polarised): from 18 s (bands at 74 k-points) to 20 s (bands at 320 k-points) on 16 vCPUs (AMD EPYC), summing to 58 s.", "BoltzTraP2, band interpolation and Boltzmann transport, 2 runs (10 atoms, 15 bands): 8 s (74 irreducible k-points) and 8 s (165 irreducible k-points) on 4 vCPUs (AMD EPYC).", "Together these used 17 vCPU-minutes."]}}